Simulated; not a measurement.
{"formula": "NbMnRu2", "space_group": "Fm-3m", "property": "orbital make-up of the electronic states", "method": {"name": "r²SCAN, with Löwdin's projections of the states", "program": "our DFT code", "known_error": "In our tests on 61 crystals, our DFT code and VASP agreed within 0.05 eV on a centre and 1 point on a share nine times in ten, but another choice of orbitals often changes a share by 10 to 60% of itself, and typically moves a centre by 0.1 eV, or by 0.3 for an early metal's d and 0.7 for a metal's p."}, "notes": ["Our DFT code projects the states on free atoms' orbitals, made orthogonal by Löwdin's method, and our own script averages over energy, so counts and shares are approximate.", "A shell's centre is the mean energy of the middle 80% of its filled states, over all its element's atoms, and its marks are the means around their 10% and 90% points. Its count includes its share of the bonds, so a formally empty shell has one too.", "Energies are from the Fermi level, and states are counted down to −12 eV, or −17 for Nb 4d. A shell may have gaps between its marks, so its centre is a mean and needn't be a level. Weight in a distant band can pull a mark far out, and the centre too.", "Densities of states are of both spins, and are converged to about 5%, except beside narrow peaks and in dips. Those at the Fermi level are averaged over about 0.1 eV, so beside a steep edge they take in its tail.", "The rest of the states lies in shells that aren't named, such as most elements' outer s, or in no orbital, as between the atoms. Most metals' empty p shells aren't projected on, so their neighbours' counts and shares take in part of that weight.", "The remaining notes are on the crystal's structure and ground state.", "r²SCAN can give a metal moments that are too large, or that the real one lacks, and can choose the wrong order."], "caution": "The crystal's structure or ground state is in some doubt; see the notes after the results.", "values": {"filled_shells": {"Nb 4d": {"electrons_per_atom": 4.1, "centre_eV": -3.05, "lower_mark_eV": -4.9, "upper_mark_eV": -0.8}, "Mn 3d": {"electrons_per_atom": 5.5, "centre_eV": -2.82, "lower_mark_eV": -4.5, "upper_mark_eV": -0.9}, "Ru 4d": {"electrons_per_atom": 7.4, "centre_eV": -2.63, "lower_mark_eV": -4.6, "upper_mark_eV": -0.8}}, "states_at_the_fermi_level_per_eV_per_atom": 0.77, "mean_states_per_eV_per_atom_in_ranges_from_the_fermi_level": {"−1.5 to 0 eV": 1.04, "−0.3 to 0 eV": 0.82, "0 to 0.3 eV": 0.56, "0 to 1.5 eV": 0.58}, "shares_at_the_fermi_level_percent": {"Ru 4d": 49, "Nb 4d": 23, "Mn 3d": 12, "the rest": 17}, "states_at_the_fermi_level_per_eV_per_atom_of_its_element": {"Nb 4d": 0.69, "Mn 3d": 0.37, "Ru 4d": 0.75}}, "structure": {"cell": {"a": 6.186}, "sites": [["Nb", "4a", 0, 0, 0], ["Mn", "4b", 0.5, 0.5, 0.5], ["Ru", "8c", 0.25, 0.25, 0.25]], "relaxed_in": "r²SCAN", "starting_structure": "a calculated one from the Materials Project"}, "ground_state": {"method": "r²SCAN", "program": "our DFT code", "energy_above_hull_meV_per_atom": 0, "magnetic_order": "antiferromagnetic", "kind_of_order_is_decided_in_this_method": false}, "notes_on_the_results": {"notes": ["Within 1.5 eV of the Fermi level the density of states, per eV and atom and averaged over about 0.1 eV, is highest (1.64) at +1.45 eV. Within 1.5 eV of the Fermi level it is lowest (0.099) at +0.70 eV.", "The remaining notes are on the crystal's structure and ground state.", "The magnetic order is undecided, since the lowest states are too close to rank with confidence.", "In its magnetic order, a distortion strains the crystal by up to 0.5%, which is averaged out in the structure that is given."]}, "run_times": {"this_property": ["Our DFT code, r²SCAN single point with density of states (8 atoms, 10×10×10 k-mesh, 18×18×18 k-mesh for the density of states, spin-polarised): 38 s on 16 vCPUs (AMD EPYC)."]}}